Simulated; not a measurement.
{"formula": "Ba4BiAsO", "space_group": "I4mm", "property": "infrared spectrum", "method": {"name": "r²SCAN+rVV10, from the harmonic vibrations at Γ and the Born charges, with the response to a field in r²SCAN", "program": "dft", "known_error": "In our tests of r²SCAN on 200 measured infrared and Raman lines of 41 crystals, half of the frequencies were within 1.6% and nine in ten within 7%, soft ones worst, but no intensity was compared with a measurement."}, "notes": ["By symmetry, the optical modes are B1, seen in Raman spectra alone; and 5A1 + 6E, seen in both Raman and infrared spectra.", "Only a few kinds of bond are examined in naming a mode's motion, so it may also stretch others.", "The lines are at their harmonic, transverse frequencies. Stability away from Γ wasn't calculated. Intensities are areas, averaged over directions and for a mole of the formula as it's written. A relative one has the largest as 100, and is null where symmetry forbids the line. Brackets give the direction of the field that is absorbed. Only the main shares of the kinetic energy are given.", "The remaining notes are on the crystal's structure and ground state.", "The ground state's two gaps alone don't show whether spin–orbit coupling has inverted the bands.", "Without spin–orbit coupling, the gap in r²SCAN+rVV10 of a compound of Pb, Bi or Po can be far wider than the real one, as it is in PbTe and Bi₂Te₃.", "With spin–orbit coupling a gap in r²SCAN+rVV10 is usually too narrow, unless the bands are inverted, so it needn't be nearer the real one than the gap without."], "caution": "Some of these results are doubtful; see the notes after them.", "structure": {"cell": {"a": 5.169, "c": 18.385}, "sites": [["Ba", "2a", 0, 0, 0], ["Ba", "2a", 0, 0, 0.3566], ["Ba", "4b", 0, 0.5, 0.1608], ["Bi", "2a", 0, 0, 0.8048], ["As", "2a", 0, 0, 0.5341], ["O", "2a", 0, 0, 0.1395]], "relaxed_in": "r²SCAN+rVV10", "starting_structure": "a calculated one, made by putting other elements into a structure from the Materials Project or the Crystallography Open Database and relaxing it with the learned potential PET-OMat"}, "values": {"infrared_active_lines": 11, "strongest_line_cm-1": 232, "its_intensity_km_per_mol": 1319, "total_intensity_km_per_mol": 3130, "highest_polar_longitudinal_frequency_cm-1": 297, "lines": [{"frequency_cm-1": 42, "symmetry": "E (⊥ c)", "relative_intensity": 11, "raman_active": true, "kinetic_energy": "Ba 78%, Bi 20%"}, {"frequency_cm-1": 51, "symmetry": "E (⊥ c)", "relative_intensity": 0, "raman_active": true, "kinetic_energy": "Ba 65%, Bi 26%"}, {"frequency_cm-1": 55, "symmetry": "B1", "relative_intensity": null, "raman_active": true, "kinetic_energy": "Ba 100%"}, {"frequency_cm-1": 71, "symmetry": "E (⊥ c)", "relative_intensity": 4, "raman_active": true, "kinetic_energy": "Ba 68%, Bi 29%"}, {"frequency_cm-1": 78, "symmetry": "A1 (∥ c)", "relative_intensity": 3, "raman_active": true, "kinetic_energy": "Ba 77%, Bi 18%"}, {"frequency_cm-1": 81, "symmetry": "E (⊥ c)", "relative_intensity": 49, "raman_active": true, "kinetic_energy": "As 75%, Ba 24%"}, {"frequency_cm-1": 86, "symmetry": "A1 (∥ c)", "relative_intensity": 7, "raman_active": true, "kinetic_energy": "Bi 56%, Ba 42%"}, {"frequency_cm-1": 107, "symmetry": "E (⊥ c)", "relative_intensity": 4, "raman_active": true, "kinetic_energy": "Ba 92%"}, {"frequency_cm-1": 121, "symmetry": "A1 (∥ c)", "relative_intensity": 4, "raman_active": true, "kinetic_energy": "Ba 74%, As 25%"}, {"frequency_cm-1": 137, "symmetry": "A1 (∥ c)", "relative_intensity": 14, "raman_active": true, "kinetic_energy": "As 63%, Ba 36%"}, {"frequency_cm-1": 232, "symmetry": "E (⊥ c)", "relative_intensity": 100, "raman_active": true, "kinetic_energy": "O 91%", "motion": "stretches Ba–O"}, {"frequency_cm-1": 268, "symmetry": "A1 (∥ c)", "relative_intensity": 41, "raman_active": true, "kinetic_energy": "O 94%", "motion": "stretches Ba–O"}]}, "ground_state": {"method": "r²SCAN+rVV10", "program": "dft", "energy_above_hull_meV_per_atom": 0, "magnetic_order": "none"}, "notes_on_the_results": {"notes": ["The Born charges, as means over directions and each element's atoms, are 2.56 for Ba, −3.35 for Bi, −3.67 for As and −3.20 for O.", "Spin–orbit coupling may invert the bands, and these values, which leave it out, could then be far off."]}, "run_times": {"this_property": ["r²SCAN+rVV10 finite-difference Γ-point phonons with their ground state (7 atoms, 100 k-points): 31 s on 16 vCPUs (AMD EPYC 9R45).", "r²SCAN DFPT permittivity and Born charges with their ground state (7 atoms, 100 k-points, 600-point k-mesh for the density and further k-points of its own for the field's response): 81 s on 16 vCPUs (Intel Xeon Platinum 8175M).", "Together these used 30 vCPU-minutes."]}}